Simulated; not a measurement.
{"formula": "SrPdGa", "space_group": "P6_3/mmc", "property": "plasma frequency and Fermi velocity", "method": {"name": "r²SCAN", "program": "The DFT code and BoltzTraP2 26.3.1", "known_error": "In our tests on 28 metals, its plasma frequencies missed the measured ones by 13% in the median and were mostly too high, most of all in the magnets Fe and FeSn, at 1.7 and 2.6 times the measured."}, "notes": ["BoltzTraP2 interpolated the bands from 728 irreducible k-points. The sums over the Fermi surface are at 300 K, without spin–orbit coupling. The plasma frequency is Drude's, unscreened. All electrons are taken to have one mean free path λ, which isn't calculated. Correlations that make electrons heavier are left out."], "values": {"plasma_frequency_eV": 5.42, "rms_fermi_velocity_1e5_m_per_s": 6.87, "resistivity_times_mean_free_path_1e-16_ohm_m2": 12.3, "lowest_plasma_frequency_eV": 3.97, "highest_plasma_frequency_eV": 6.01, "resistivity_times_mean_free_path_along_best_axis_1e-16_ohm_m2": 10.3, "resistivity_times_mean_free_path_along_worst_axis_1e-16_ohm_m2": 19.8}, "structure": {"cell": {"a": 4.349, "c": 8.995}, "sites": [["Sr", "2a", 0, 0, 0], ["Pd", "2c", "1/3", "2/3", 0.25], ["Ga", "2d", "1/3", "2/3", 0.75]], "relaxed_in": "r²SCAN", "starting_structure": "a calculated one from the Alexandria database"}, "ground_state": {"method": "r²SCAN", "program": "dft", "energy_above_hull_meV_per_atom": 35, "magnetic_order": "none"}, "notes_on_the_results": {"notes": ["The plasma frequency is 6.01 eV in the ab plane and 3.97 along c, with a root mean square of 5.42. On their own k-mesh, these sums have 0.58 states per eV and atom at the Fermi level.", "The resistivity times λ is 10.3 × 10⁻¹⁶ Ω m² in the ab plane and 19.8 along c, with a harmonic mean of 12.3.", "The remaining notes are on the crystal's structure and ground state.", "The crystal lies 35 meV per atom above another structure of this formula, one built by analogy with a form of LaNiGa, in space group P2_1/c."]}, "run_times": {"this_property": ["r²SCAN single point with band energies, 2 runs (6 atoms, 405 k-points): 14 s (bands at 64 k-points) and 18 s (bands at 135 k-points) on 4 vCPUs (Intel Xeon).", "r²SCAN single point with band energies, 5 runs (6 atoms, 405 k-points): from 4 s (bands at 288 k-points) to 10 s (bands at 320 k-points) on 16 vCPUs, summing to 37 s.", "BoltzTraP2, band interpolation and Boltzmann transport, 4 runs (6 atoms, 5 bands): from 11 s (64 irreducible k-points) to 14 s (728 irreducible k-points) on 4 vCPUs (Intel Xeon), summing to 48 s.", "Together these used 15 vCPU-minutes."]}}